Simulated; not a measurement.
{"formula": "Tl2HgPuCl6", "space_group": "R3", "property": "effective masses", "method": {"name": "r²SCAN+rVV10 without spin–orbit coupling or phonons, as the bare bands' conductivity masses, averaged over each edge's carriers at 300 K", "program": "The DFT code and BoltzTraP2 26.3.1", "known_error": "We have no test on magnets or on bands as narrow as its electrons', whose masses depend strongly on the functional, and whose real carriers often hop as small polarons."}, "notes": ["A carrier's mass is the harmonic mean over directions.", "The distance to the next band is the least at one k-point, among the states within 0.1 eV of the edge.", "A density-of-states mass is that of one band with both spins which would hold as many carriers.", "The moments are held in their order, which a real crystal may have lost at 300 K. Another order, even of nearly the same energy, can halve or double a heavy mass.", "Values are capped at 50 mₑ. A heavier mass is only rough, and the interpolation's noise can make it far too light.", "In reality an actinide's 5f bands are much changed by spin–orbit coupling and by correlation, which are left out, so the figures for any edge that is made of them are only a rough guide.", "Coordinates of k are in the reciprocal axes of the conventional cell.", "The remaining notes are on the crystal's structure and ground state.", "A partly filled 5f shell has several states in r²SCAN, and a calculation can end in one that is up to 0.1 eV per atom above the lowest, with another gap and another ranking of the magnetic orders.", "r²SCAN puts the filled 5f levels of plutonium too high and the empty ones too low, so the real gap may be much wider than r²SCAN's, as it was by 1.5 to 2 eV in our tests of three dioxides.", "r²SCAN+rVV10 can choose the wrong magnetic order, or give one to a crystal that really has none."], "caution": "Some of these results are doubtful; see the notes after them.", "values": {"electron_mass_mₑ": "over 50", "electron_masses_by_direction_mₑ": {"in the ab plane": "over 50", "along c": 27}, "electron_density_of_states_mass_mₑ": 16, "effective_density_of_conduction_states_at_300_K_per_cm3": 1.6e+21, "conduction_bottom_at": "near k = (0.38, −0.21, 0.01)", "distance_to_the_next_conduction_band_of_its_spin_eV": 0.31, "distance_to_the_conduction_bottom_of_the_other_spin_eV": 1.04, "hole_mass_mₑ": 3.0, "hole_masses_by_direction_mₑ": {"in the ab plane": 3.7, "along c": 2.1}, "hole_density_of_states_mass_mₑ": 2.3, "effective_density_of_valence_states_at_300_K_per_cm3": 8.8e+19, "valence_top_at": "near k = (0, 0.02, 0.59)", "distance_to_the_next_valence_band_of_its_spin_eV": 0.22, "distance_to_the_valence_top_of_the_other_spin_eV": 0.13}, "structure": {"cell": {"a": 7.19, "c": 23.315}, "sites": [["Tl", "3a", 0, 0, 0], ["Tl", "3a", 0, 0, 0.4614], ["Hg", "3a", 0, 0, 0.147], ["Pu", "3a", 0, 0, 0.6325], ["Cl", "9b", 0.0934, 0.7684, 0.5658], ["Cl", "9b", 0.1045, 0.3421, 0.366]], "relaxed_in": "r²SCAN+rVV10", "starting_structure": "a calculated one from the Alexandria database"}, "ground_state": {"method": "r²SCAN+rVV10", "program": "dft", "energy_above_hull_meV_per_atom": 165, "magnetic_order": "ferromagnetic", "kind_of_order_is_decided_in_this_method": false}, "notes_on_the_results": {"notes": ["Electrons, whose edge lies at a point near k = (0.38, −0.21, 0.01): 94 mₑ in the ab plane and 26.7 along c, with a harmonic mean of 51. Their density-of-states mass, that of one band with both spins which would hold as many carriers as all their valleys do, is 16.0 mₑ. At the edge's own wavevector, the next band of its spin lies 0.37 eV higher. Among the states within 0.1 eV of the edge, that vertical distance falls to about 0.31 eV. The other spin's edge lies about 1.04 eV higher.", "HSE06 puts the conduction bottom at Γ, so the electrons' masses may differ from these.", "HSE06 puts the valence top at Γ, so the holes' masses may differ from these.", "The gap of these bands, 0.89 eV, is well under HSE06's, 1.70, so their edges may be other states than the real ones, or have other shapes.", "The remaining notes are on the crystal's structure and ground state.", "The crystal's relaxation moved far from the starting structure.", "The ground state's moments on plutonium are the spins alone, without the orbital moments that spin–orbit coupling brings. The real moments on plutonium, and their order, may be quite different, or they may vanish.", "The magnetic order is undecided, since the lowest states are too close to rank with confidence. The spins lie 7.2 Å or more apart and hardly couple, so they would be paramagnetic at all but the lowest temperatures."]}, "run_times": {"this_property": ["r²SCAN+rVV10 single point with band energies, 6 runs (10 atoms, 128 k-points, spin-polarised): from 44 s (bands at 35 k-points) to 5.7 min (bands at 320 k-points) on 16 vCPUs, summing to 15 min.", "BoltzTraP2, band interpolation and Boltzmann transport (10 atoms, 6 bands, 334 irreducible k-points): 4 s on 4 vCPUs (AMD EPYC).", "Together these used 4.0 vCPU-hours."]}}